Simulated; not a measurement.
{"formula": "AgGa6", "space_group": "P4/mmm", "property": "Bader charges", "method": {"name": "r²SCAN, with Bader's analysis of the density", "program": "our DFT code", "known_error": "In our tests on over 100 crystals, our DFT code's and VASP's mean charges of an element differed by 0.01 e in the median, and by about 0.3 e at most, in perchlorates, where our DFT code's match a calculation with all the electrons."}, "notes": ["A Bader charge is not an oxidation state: in a salt it's usually smaller, and in an alloy it also counts how the atoms share the space.", "Our own script averages the atoms' charges, and gives any maximum of the density on a bond between two like atoms of a non-metal or metalloid to those atoms.", "Electrons between the atoms, as in an electride, count as an atom's unless the density has a maximum there."], "structure": {"cell": {"a": 3.978, "c": 8.037}, "sites": [["Ag", "1a", 0, 0, 0], ["Ga", "1b", 0, 0, 0.5], ["Ga", "1c", 0.5, 0.5, 0], ["Ga", "4i", 0, 0.5, 0.2653]], "relaxed_in": "r²SCAN", "starting_structure": "a calculated one from the Alexandria database"}, "values": {"mean_charges_e": {"Ag": -0.25, "Ga": 0.04}, "mean_basin_volumes_Å3": {"Ag": 18.3, "Ga": 18.1}}, "ground_state": {"method": "r²SCAN", "program": "our DFT code", "energy_above_hull_meV_per_atom": 111, "magnetic_order": "none"}, "run_times": {"this_property": ["Our DFT code, r²SCAN single point with Bader charges (7 atoms, 648 k-points): 17 s on 4 vCPUs (AMD EPYC)."]}}